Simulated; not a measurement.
{"formula": "TeSe2", "space_group": "R-3m", "property": "point defect", "of": {"defect": "Dy on Te's site"}, "method": {"name": "HSE06 supercell at one k-point, with the atoms held where r²SCAN+rVV10 left them after a search in PBEsol, and corrected for its size, with the 4f electrons of Dy held in the core, as many as Dy³⁺ has", "program": "VASP 6.6.1, with our DFT code for the band gap and the permittivities, our DFT code for the step to the valence-band top, and pydefect 0.10.1 for the correction", "known_error": "This sort of defect wasn't checked systematically, but donors' levels deeper than 0.1 eV were 0.3 eV from measured ones on average, and anion vacancies' 0.5 eV; any level at which the 4f shell of Dy gains or loses an electron is missing, and so is any charge that needs one. Any check of this hybrid's levels against measurement, here or in the notes, used r²SCAN's step from the supercell's highest filled level to the valence-band top. None was repeated with the hybrid's own step, which is used here. That step is calculated in our DFT code, and is taken to be the same in VASP."}, "notes": ["Charges from +1 to −1 were calculated, in a supercell of 48 atoms whose images lie 11.0 Å apart. There, at one mean-value k-point, away from Γ, VASP relaxed nine defect structures with PBEsol, and then, with r²SCAN+rVV10, the best at each charge that the defect held. A relaxation stops, often at its first step in the second functional, once it is predicted to gain under 4 meV more in the first or 8 meV in the second, and that gain is counted. One that runs out of steps may have up to 50 meV left. The size correction (after Kumagai and Oba) uses a static permittivity of 10 to 165 by axis, from our DFT code's perturbation theory with r²SCAN. That functional gives this crystal a direct gap of only 0.25 eV, so the permittivity is a rough one, from a coarse k-mesh that avoids the points of high symmetry.", "The 4f electrons of Dy are held in the core, so any band edge, level or trapping that they would bring is left out.", "This Dy has no valence electron left to give once the defect's charge is −1, so at +1 the further holes are on the host's atoms. Only the nearest neighbours are listed, so longer bonds may be left out.", "The remaining notes are on the crystal's structure and ground state.", "The ground state's two gaps alone don't show whether spin–orbit coupling has inverted the bands.", "With spin–orbit coupling a gap in r²SCAN+rVV10 is usually too narrow, unless the bands are inverted, so it needn't be nearer the real one than the gap without."], "caution": "Some of these results are doubtful; see the notes after them.", "values": {"host_band_gap_eV": 0.41, "stable_charges": [1, -1], "further_charges_may_be_stable": true, "transition_levels": [{"charges": "+1/-1", "above_valence_band_eV": null, "below_conduction_band_eV": null}]}, "structure": {"cell": {"a": 3.937, "c": 18.792}, "sites": [["Te", "3a", 0, 0, 0], ["Se", "6c", 0, 0, 0.2448]], "relaxed_in": "r²SCAN+rVV10", "starting_structure": "a calculated one from the Alexandria database"}, "ground_state": {"method": "r²SCAN+rVV10", "program": "our DFT code", "energy_above_hull_meV_per_atom": 19, "magnetic_order": "none"}, "notes_on_the_results": {"notes": ["VASP then ran HSE06 on three of the defect's structures and on the perfect cell, with the atoms held. Those are the states that were stable in r²SCAN or might become so, and the hybrid hasn't tested any other charge. The valence-band top is the perfect cell's highest level, moved by HSE06's own step from its k-point to the true top, and the gap of 0.4 eV is HSE06's by our DFT code. These values leave out spin–orbit coupling, which narrows the ground state's gap by 0.12 eV. The step from the perfect cell's highest filled level to the valence-band top is 0.22 eV, by two HSE06 runs in our DFT code on r²SCAN+rVV10's structures: the perfect supercell at its one k-point, and the crystal's own cell on a k-mesh. Having only one k-point shifts that level, usually downwards through the exact exchange, and counting the step from it cancels that error.", "As the Fermi level rises through the gap, the defect's charge goes from +1 to −1. A charge between +1 and −1 may be stable too.", "At a charge of −1, it has 6 Se at 2.86 Å, where Te had 6 Se at 2.82 Å. At a charge of +1, it has 6 Se at 2.77 to 2.93 Å, where Te had 6 Se at 2.82 Å, and lies 0.7 Å off the site, and 2 Se atoms have moved 0.7 to 0.8 Å off their sites, and two Se have formed a bond of 2.39 Å.", "In HSE06 some of the charge is in a band at a charge of 0, so that state is left out.", "A charge of 0 came out stable in r²SCAN, and here its energy is only an estimate, so the level that skips it may be false.", "The level (+1/−1) lies so near the valence-band top that the charge +1 may not be stable.", "With two or more holes, this defect may have a lower structure than the search found, since the atoms around it can then bond or move in more ways than were tried. So the values that this is likeliest to change aren't given, and the others are for the structures that were found.", "The remaining notes are on the crystal's structure and ground state.", "The crystal lies 19 meV per atom above another structure of this formula, one from the Materials Project in space group C2, whose strongest bonds, judged by their lengths, form chains.", "In r²SCAN+rVV10, a gap as narrow as this crystal's is often half the real one, or less."]}, "run_times": {"this_property": ["Our DFT code, r²SCAN single point, 2 runs (3 atoms): 6 s (108 k-points) and 6 s (500 k-points) on 4 vCPUs (AMD EPYC).", "Our DFT code, r²SCAN single point with band energies, 5 runs (3 atoms, 256 k-points): from 5 s (bands at 15 k-points) to 9 s (bands at 156 k-points) on 4 vCPUs (AMD EPYC), summing to 31 s.", "Our DFT code, HSE06 single point with band energies, 2 runs (3 atoms, 196 k-points, bands at 3 k-points): 26 to 27 s each on 16 vCPUs (AMD EPYC).", "Our DFT code, r²SCAN DFPT permittivity and Born charges with their ground state (3 atoms, 108 k-points): 91 s on 4 vCPUs (AMD EPYC).", "Our DFT code, r²SCAN DFPT Γ-point phonons with their ground state (3 atoms, 108 k-points): 2.6 min on 4 vCPUs (AMD EPYC).", "pydefect, finite-size charge corrections, 12 runs: 3 to 4 s each on 4 vCPUs (AMD EPYC), summing to 41 s.", "Our DFT code, HSE06 single point of the perfect supercell for the step to the valence-band top (48 atoms, 1 k-point): 54 s on 16 vCPUs (Intel Xeon).", "Our DFT code, HSE06 single point with band edges for the step to the valence-band top (3 atoms, 256 k-points): 30 s on 16 vCPUs (Intel Xeon).", "Its runs, timed or not, include those on the perfect crystal, and the semilocal search for the defect's structures."]}}